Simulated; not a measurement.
{"formula": "Pu4Cl5F4", "space_group": "I4/m", "property": "magnetic ordering temperature, exchange couplings and magnons", "method": {"name": "r²SCAN linear response, with a classical Monte Carlo", "program": "The DFT code and UppASD 6.0.2", "known_error": "Our tests had too few crystals with such spins to give its error, but a weak ferromagnet's temperature can be over ten times too high."}, "notes": ["These values belong to the calculated collinear order, which may well not be the real one, and another order would have others.", "The spins are turned slightly, with all the electrons free to relax, and the energy is mapped on E = −Σ J e·e over pairs of unit vectors, so a positive J favours parallel spins.", "The response is on a k-mesh of 375 points, with 142 empty bands and a smearing of 0.1 eV.", "The response leaves out the U with which the crystal was relaxed.", "The Curie–Weiss temperature is much rougher than an ordering temperature, and can have the wrong sign where couplings compete.", "The remaining notes are on the crystal's structure and ground state.", "The ground state's moments on plutonium are the spins alone, without the orbital moments that spin–orbit coupling brings. The real moments on plutonium, and their order, may be quite different, and in many such metals they vanish.", "r²SCAN+U can choose the wrong magnetic order, or give one to a crystal that really has none."], "caution": "Some of these results are doubtful; see the notes after them.", "values": {"curie_temperature_K": null}, "structure": {"cell": {"a": 11.175, "c": 4.141}, "sites": [["Pu", "8h", 0.0483, 0.2706, 0], ["Cl", "2a", 0, 0, 0], ["Cl", "8h", 0.2948, 0.366, 0], ["F", "8h", 0.1123, 0.5806, 0]], "relaxed_in": "r²SCAN+U (U = 1 eV on Pu)", "starting_structure": "a calculated one from the Alexandria database"}, "ground_state": {"method": "r²SCAN+U", "program": "dft", "energy_above_hull_meV_per_atom": 0, "magnetic_order": "ferromagnetic", "kind_of_order_is_decided_in_this_method": false}, "notes_on_the_results": {"notes": ["Because of the f moments of Pu, none of the figures below is given as a value.", "An oxide or a halide without a gap is often a false metal, whose couplings can be far from the real crystal's.", "In this calculation it is a metal. Its spins are Pu 5.75 μB, with what they induce around them. Spin–orbit coupling is left out, and the functional describes the f moments of Pu badly, so what follows may be far from the truth.", "The chief couplings in meV, each with the first atom's number of such neighbours: Pu–Pu +1.23 (2 at 4.14 Å), +0.35 (4 at 4.24 Å), +4.02 (2 at 4.34 Å), +1.71 (2 at 4.98 Å), −0.23 (1 at 6.14 Å), −0.11 (2 at 7.00 Å).", "All of one atom's couplings add up to: Pu +15.6 meV. The model fades them out between 7 and 14 Å, and each sum is of the faded ones, though the chief couplings are given whole.", "In the model this order is stable against every small turn, so no spiral, canting or other order lies lower.", "In a classical Monte Carlo (UppASD) it orders at 42 K, against 60 K in mean field. The Curie–Weiss temperature is +60 K.", "Magnons, by UppASD's linear spin-wave theory without anisotropy: their band is 9.2 meV wide, and the stiffness D of ħω = Dq² is 14 meV Å², the geometric mean of three principal values that run from 11 to 17. That is an exchange stiffness A of 0.52 pJ/m. The higher magnons would be broadened by the electrons' spin flips.", "The remaining notes are on the crystal's structure and ground state.", "The lowest calculated mixture of competing phases rests on the fitted energy of Pu, with which that metal's compounds can be off by 1 eV for each of its atoms. Alloys and other metal-rich compounds of Pu are left out in r²SCAN+U, and one of them might lower the mixture.", "The magnetic order is undecided, since the lowest states are too close to rank with confidence.", "The crystal comes out as a metal with its U, which suits insulators: a U favours moments, and an order of charges or orbitals that would open a gap can be missed."]}, "run_times": {"this_property": ["r²SCAN single point (13 atoms, 81 k-points, spin-polarised, light settings): 39 s on 4 vCPUs (Intel Xeon).", "r²SCAN single point with exchange couplings (13 atoms, 375 k-points, spin-polarised): 32 min on 16 vCPUs (Intel Xeon).", "UppASD, classical Heisenberg Monte Carlo temperature scan with the model's ground state and spin waves (4 spins and 364 couplings per cell, supercells of some thousands of spins): 32 s on 16 vCPUs (AMD EPYC).", "Together these used 8.6 vCPU-hours."]}}